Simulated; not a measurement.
{"formula": "ErSCl", "space_group": "Pmmn", "property": "one free layer's structure and bands, and the energy to peel it off the crystal", "method": {"name": "r²SCAN+rVV10, with HSE06 for the gap that is marked so", "program": "our DFT code", "known_error": "In our tests its exfoliation energies lay within the wide scatter of measurements for three crystals and 35% under the one measurement for a fourth, the gaps of 11 monolayers were on average a fifth narrower than tunnelling spectra give on a substrate (which itself narrows them), and the ionisation energies of three dichalcogenides were within 0.15 eV of the usual values on a substrate, so that with the narrow gaps their affinities came out 0.4 to 0.6 eV too large, while wide-gap BN's ionisation energy was 1.5 eV too small. Those tests were all without HSE06."}, "notes": ["The band edges leave out the 4f levels of Er, which may really lie in the gap and set the ionisation energy or the affinity.", "The layer's values leave out spin–orbit coupling.", "The shortest contact between the crystal's layers is Cl–Cl.", "The layer was relaxed with about 14 Å of vacuum between its images, keeping its symmetry, and wasn't tested for distortions or unstable vibrations. Its cell is converged to about 0.3% by its stress, with any steps made between relaxations in fixed cells.", "The space group and the ground state are the bulk crystal's, as are the sizes of the errors in the later notes, though their warnings about the method hold for the layer too.", "The remaining notes are on the crystal's structure and ground state.", "Er is calculated as trivalent, with its 4f electrons held in the core, so their moment and levels are left out. Its PAW file is pslibrary's, regenerated with an added f projector that was set by agreement with VASP.", "The gap in r²SCAN+rVV10 is usually too narrow, but the 4f levels that are left out, above all Pr's and Tb's, can really lie inside a wide gap, and make the real one narrower still."], "caution": "Some of these results are doubtful; see the notes after them.", "structure": {"free_layer": {"layer_group_in_its_standard_setting": "pmmn", "cell": {"a": 3.907, "b": 5.297, "gamma": 90.0}, "columns": ["element", "x", "y", "height_Å"], "atoms": [["Er", 0.75, 0.75, -1.135], ["Er", 0.25, 0.25, 1.135], ["S", 0.75, 0.25, -0.746], ["S", 0.25, 0.75, 0.746], ["Cl", 0.25, 0.75, -2.887], ["Cl", 0.75, 0.25, 2.887]], "relaxed_in": "r²SCAN+rVV10"}, "bulk_crystal": {"origin_choice": 2, "cell": {"a": 3.926, "b": 5.295, "c": 7.424}, "sites": [["Er", "2a", 0.25, 0.25, 0.153], ["S", "2b", 0.25, 0.75, 0.099], ["Cl", "2b", 0.25, 0.75, 0.6121]], "relaxed_in": "r²SCAN+rVV10", "starting_structure": "a calculated one from the Materials Project"}}, "values": {"exfoliation_energy_meV_per_Å2": 14.7, "exfoliation_energy_meV_per_atom": 51, "layer_band_gap_eV": 3.45, "layer_gap_is_direct": true, "layer_valence_top_at": "Γ", "layer_conduction_bottom_at": "Γ", "layer_band_gap_hse06_eV": 4.05, "layer_ionisation_energy_eV": 7.13, "layer_electron_affinity_eV": 3.67, "layer_magnetic_order_without_4f_moments": "none", "layer_thickness_between_outermost_nuclei_Å": 5.77, "layer_strain_when_freed_percent": {"least": -0.5, "greatest": 0.0}, "layer_spacing_in_the_crystal_Å": 7.42, "shortest_contact_between_layers_Å": 3.69}, "ground_state": {"method": "r²SCAN+rVV10", "program": "our DFT code", "energy_above_hull_meV_per_atom": 0, "magnetic_order_without_4f_moments": "none"}, "notes_on_the_results": {"notes": ["Where the edges lie is less sure than the gap, since other valleys may come close.", "In HSE06, by our DFT code, at the same positions and without spin–orbit coupling, the layer's gap is 4.05 eV, direct or nearly so. The crystal's gap in HSE06 is 3.86 eV."]}, "run_times": {"this_property": ["Our DFT code, r²SCAN+rVV10 single point, 5 runs (6 atoms): from 5 s (120 k-points) to 10 s (30 k-points, cell with vacuum) on 4 vCPUs (AMD EPYC), summing to 40 s.", "Our DFT code, r²SCAN+rVV10 relaxation in a fixed cell, 4 runs (6 atoms, 30 k-points, cell with vacuum, 4 steps): 9 to 15 s each on 4 vCPUs (AMD EPYC), summing to 46 s.", "Our DFT code, r²SCAN+rVV10 single point with band energies, 2 runs (6 atoms, 30 k-points, cell with vacuum): 8 s (bands at 25 k-points) and 18 s (bands at 50 k-points) on 4 vCPUs (AMD EPYC).", "Our DFT code, HSE06 single point with band energies, 2 runs (6 atoms): 16 s (32 k-points, bands at 1 k-point) and 51 s (18 k-points, bands at 2 k-points, cell with vacuum) on 16 vCPUs (AMD EPYC).", "Together these used 25 vCPU-minutes."]}}